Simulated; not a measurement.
{"formula": "Cu(IO3)(OH)", "space_group": "Pnma", "property": "phonon spectrum", "method": {"name": "harmonic phonons by finite displacements in r²SCAN+rVV10", "program": "The DFT code for the forces and phonopy 4.13 for the interpolation, with our own scripts for the force constants and sums", "known_error": "In our tests of r²SCAN on magnetic insulators, mostly with a U, the highest optical frequency at Γ, without any longitudinal shift, was typically 1% from the measured one and at worst 35% (17 crystals), and the entropy, which lacks the spins' part, up to 22% too low (4)."}, "notes": ["The force constants are from frozen waves at 8 distinct wavevectors, on a superlattice that is at least 8 Å across.", "The LO–TO splitting is from Born charges and ε∞ found by perturbation theory with PBEsol+U, on the crystal as relaxed in PBEsol+U, with a U of 7 eV on Cu, so the longitudinal modes and the highest frequency are less sure than the rest.", "The optical frequencies at Γ are without the shift of the longitudinal modes.", "The sums over the modes are given whether or not the crystal survives to each temperature, and leave out anharmonicity, thermal expansion and the spins' part.", "An instability between the calculated wavevectors could be missed, as could a weak one to a uniform strain.", "The Debye temperature is that of a Debye spectrum with the same mean frequency, and can lie far from the usual one, which rests on the sound waves.", "The dispersion's lines are in the reciprocal axes of the conventional cell, and run from Γ up to the wave that doubles the primitive cell. A point with * is interpolated, which is least sure for the lowest branches, and can make a real mode imaginary. At ζ = 0 the longitudinal modes have their shift for that direction. On a superlattice under 10 Å across, a low mode with * can be off by half or more, as one was in our test of HfVGe. Here the interpolation may well make the lowest modes too soft.", "Wavevectors q are in the reciprocal axes of the conventional cell.", "The values leave out spin–orbit coupling.", "The remaining notes are on the crystal's structure and ground state.", "Without a U, the gap in r²SCAN+rVV10 of a compound with moments on an open d shell can be several times too narrow.", "r²SCAN+rVV10 can choose the wrong magnetic order, or give one to a crystal that really has none."], "caution": "Some of these results are doubtful; see the notes after them.", "structure": {"cell": {"a": 10.945, "b": 6.753, "c": 4.479}, "sites": [["Cu", "4a", 0, 0, 0], ["H", "4c", -0.0051, 0.25, 0.4107], ["I", "4c", 0.2397, 0.25, 0.0245], ["O", "4c", 0.0254, 0.25, 0.2042], ["O", "4c", 0.3797, 0.25, 0.8098], ["O", "8d", 0.1592, 0.051, 0.8149]], "relaxed_in": "r²SCAN+rVV10", "starting_structure": "a measured one from the Crystallography Open Database"}, "values": {"has_imaginary_modes": false, "highest_frequency_cm-1": 3419, "optical_frequencies_at_gamma_cm-1": [58, 66, 72, 72, 82, 91, 109, 112, 116, 123, 130, 130, 132, 134, 136, 162, 166, 172, 174, 201, 206, 209, 223, 228, 229, 239, 239, 245, 248, 253, 260, 268, 282, 297, 298, 323, 336, 336, 354, 364, 366, 378, 383, 396, 411, 459, 464, 471, 475, 477, 482, 490, 494, 497, 514, 514, 523, 617, 625, 653, 660, 669, 674, 697, 730, 760, 762, 770, 771, 771, 797, 800, 804, 1024, 1024, 1045, 1046, 3370, 3372, 3382, 3382], "highest_longitudinal_frequency_at_gamma_cm-1": 3419, "frequencies_at_zone_boundary_cm-1": {"q = (1/2, 0, 0)": [30, 30, 40, 40, 62, 62, 72, 72, 112, 112, 114, 114, 124, 124, 133, 133, 133, 133, 162, 162, 168, 168, 203, 203, 222, 222, 237, 237, 242, 242, 251, 251, 254, 254, 263, 263, 299, 299, 336, 336, 344, 344, 378, 378, 381, 381, 405, 405, 464, 464, 467, 467, 485, 485, 492, 492, 514, 514, 519, 519, 621, 621, 656, 656, 672, 672, 730, 730, 765, 765, 771, 771, 794, 794, 812, 812, 1024, 1024, 1046, 1046, 3376, 3376, 3385, 3385], "q = (1/2, 0, 1/2)": [48, 48, 57, 57, 92, 92, 97, 97, 101, 101, 117, 117, 119, 119, 119, 119, 141, 141, 156, 156, 169, 169, 176, 176, 229, 229, 234, 234, 237, 237, 240, 240, 258, 258, 266, 266, 298, 298, 334, 334, 340, 340, 357, 357, 382, 382, 419, 419, 466, 466, 482, 482, 488, 488, 492, 492, 511, 511, 514, 514, 643, 643, 651, 651, 680, 680, 687, 687, 753, 753, 764, 764, 786, 786, 797, 797, 1017, 1017, 1056, 1056, 3375, 3375, 3394, 3394], "q = (0, 1/2, 0)": [58, 58, 59, 59, 81, 81, 83, 83, 97, 97, 111, 111, 121, 121, 128, 128, 131, 131, 146, 146, 184, 184, 191, 191, 222, 222, 236, 236, 237, 237, 244, 244, 264, 264, 266, 266, 316, 316, 318, 318, 343, 343, 353, 353, 392, 392, 414, 414, 459, 459, 461, 461, 486, 486, 500, 500, 512, 512, 514, 514, 650, 650, 663, 663, 701, 701, 704, 704, 761, 761, 773, 773, 785, 785, 792, 792, 1036, 1036, 1038, 1038, 3371, 3371, 3380, 3380], "q = (0, 0, 1/2)": [59, 59, 64, 64, 86, 86, 87, 87, 99, 99, 117, 117, 117, 117, 125, 125, 141, 141, 157, 157, 171, 171, 173, 173, 232, 232, 233, 233, 239, 239, 248, 248, 251, 251, 261, 261, 301, 301, 334, 334, 343, 343, 357, 357, 382, 382, 414, 414, 466, 466, 480, 480, 488, 488, 498, 498, 511, 511, 514, 514, 643, 643, 651, 651, 676, 676, 689, 689, 752, 752, 768, 768, 784, 784, 797, 797, 1017, 1017, 1056, 1056, 3373, 3373, 3396, 3396], "q = (0, 1/2, 1/2)": [60, 60, 63, 63, 81, 81, 95, 95, 106, 106, 109, 109, 130, 130, 133, 133, 138, 138, 142, 142, 186, 186, 190, 190, 222, 222, 225, 225, 240, 240, 241, 241, 248, 248, 263, 263, 320, 320, 326, 326, 336, 336, 343, 343, 404, 404, 413, 413, 459, 459, 465, 465, 493, 493, 497, 497, 509, 509, 518, 518, 637, 637, 643, 643, 684, 684, 693, 693, 755, 755, 765, 765, 785, 785, 794, 794, 1038, 1038, 1039, 1039, 3374, 3374, 3388, 3388], "q = (1/2, 1/2, 0)": [66, 66, 66, 66, 71, 71, 71, 71, 108, 108, 108, 108, 125, 125, 125, 125, 137, 137, 137, 137, 188, 188, 188, 188, 231, 231, 231, 231, 242, 242, 242, 242, 261, 261, 261, 261, 316, 316, 316, 316, 350, 350, 350, 350, 402, 402, 402, 402, 461, 461, 461, 461, 495, 495, 495, 495, 512, 512, 512, 512, 655, 655, 655, 655, 703, 703, 703, 703, 768, 768, 768, 768, 790, 790, 790, 790, 1036, 1036, 1036, 1036, 3376, 3376, 3376, 3376], "q = (1/2, 1/2, 1/2)": [70, 70, 70, 70, 80, 80, 80, 80, 106, 106, 106, 106, 128, 128, 128, 128, 147, 147, 147, 147, 187, 187, 187, 187, 225, 225, 225, 225, 241, 241, 241, 241, 255, 255, 255, 255, 322, 322, 322, 322, 340, 340, 340, 340, 407, 407, 407, 407, 463, 463, 463, 463, 495, 495, 495, 495, 514, 514, 514, 514, 641, 641, 641, 641, 688, 688, 688, 688, 759, 759, 759, 759, 791, 791, 791, 791, 1039, 1039, 1039, 1039, 3382, 3382, 3382, 3382]}, "dispersion_cm-1": {"(ζ, 0, 0)": {"ζ = 0": [0, 0, 0, 58, 66, 72, 82, 86, 91, 109, 112, 116, 123, 129, 130, 132, 134, 136, 162, 166, 173, 174, 201, 206, 209, 223, 228, 229, 239, 245, 247, 248, 253, 260, 268, 289, 297, 298, 323, 336, 348, 354, 366, 378, 383, 386, 396, 411, 459, 464, 471, 475, 477, 485, 490, 494, 514, 514, 517, 523, 617, 625, 653, 660, 669, 674, 730, 731, 760, 770, 771, 771, 793, 800, 804, 821, 1024, 1024, 1045, 1046, 3372, 3381, 3382, 3402], "ζ = 1/4*": [15, 21, 28, 54, 55, 72, 76, 82, 98, 113, 115, 117, 121, 127, 129, 133, 135, 135, 161, 166, 169, 171, 202, 205, 215, 223, 232, 234, 239, 246, 248, 249, 251, 258, 263, 280, 298, 299, 328, 337, 347, 349, 370, 379, 383, 384, 399, 409, 460, 465, 468, 471, 480, 488, 489, 494, 514, 514, 518, 521, 618, 624, 654, 659, 670, 674, 730, 730, 761, 769, 771, 771, 793, 797, 807, 819, 1024, 1024, 1045, 1046, 3373, 3380, 3382, 3396], "ζ = 1/2": [30, 30, 40, 40, 62, 62, 72, 72, 112, 112, 114, 114, 124, 124, 133, 133, 133, 133, 162, 162, 168, 168, 203, 203, 222, 222, 237, 237, 242, 242, 251, 251, 254, 254, 263, 263, 299, 299, 336, 336, 344, 344, 378, 378, 381, 381, 405, 405, 464, 464, 467, 467, 485, 485, 492, 492, 514, 514, 519, 519, 621, 621, 656, 656, 672, 672, 730, 730, 765, 765, 771, 771, 794, 794, 812, 812, 1024, 1024, 1046, 1046, 3376, 3376, 3385, 3385]}, "(0, ζ, 0)": {"ζ = 0": [0, 0, 0, 58, 66, 72, 72, 82, 91, 109, 112, 116, 123, 129, 131, 132, 134, 136, 162, 166, 172, 174, 201, 209, 210, 228, 229, 235, 239, 239, 245, 248, 260, 262, 268, 282, 297, 298, 323, 336, 336, 354, 364, 366, 378, 383, 396, 411, 464, 468, 471, 475, 477, 482, 490, 494, 497, 514, 523, 525, 625, 653, 660, 669, 674, 697, 722, 730, 760, 762, 770, 771, 771, 797, 800, 804, 1024, 1029, 1045, 1046, 3370, 3372, 3381, 3382], "ζ = 1/4*": [28, 33, 51, 72, 73, 73, 74, 82, 90, 108, 109, 112, 117, 122, 126, 133, 137, 139, 157, 161, 163, 177, 197, 211, 217, 224, 225, 238, 239, 242, 247, 249, 250, 261, 270, 277, 303, 305, 329, 330, 332, 346, 357, 364, 386, 393, 396, 415, 460, 463, 466, 472, 478, 488, 494, 496, 500, 516, 519, 521, 633, 656, 663, 671, 674, 697, 714, 725, 760, 761, 771, 772, 776, 794, 794, 800, 1028, 1031, 1043, 1043, 3370, 3371, 3380, 3381], "ζ = 1/2": [58, 58, 59, 59, 81, 81, 83, 83, 97, 97, 111, 111, 121, 121, 128, 128, 131, 131, 146, 146, 184, 184, 191, 191, 222, 222, 236, 236, 237, 237, 244, 244, 264, 264, 266, 266, 316, 316, 318, 318, 343, 343, 353, 353, 392, 392, 414, 414, 459, 459, 461, 461, 486, 486, 500, 500, 512, 512, 514, 514, 650, 650, 663, 663, 701, 701, 704, 704, 761, 761, 773, 773, 785, 785, 792, 792, 1036, 1036, 1038, 1038, 3371, 3371, 3380, 3380]}, "(0, 0, ζ)": {"ζ = 0": [0, 0, 0, 58, 66, 72, 72, 82, 96, 109, 112, 116, 124, 129, 130, 132, 134, 136, 162, 171, 172, 174, 201, 206, 209, 223, 228, 229, 239, 239, 245, 248, 253, 260, 275, 282, 297, 298, 323, 336, 339, 364, 366, 369, 378, 383, 396, 411, 459, 471, 472, 475, 477, 482, 490, 494, 497, 514, 514, 537, 617, 625, 653, 669, 674, 679, 697, 730, 760, 762, 770, 771, 778, 797, 800, 807, 1024, 1024, 1045, 1046, 3370, 3372, 3381, 3419], "ζ = 1/4*": [37, 39, 48, 60, 69, 76, 86, 96, 98, 100, 107, 113, 124, 125, 125, 135, 136, 140, 154, 170, 172, 173, 182, 188, 222, 231, 234, 234, 235, 239, 245, 247, 254, 257, 260, 274, 298, 303, 324, 336, 342, 358, 361, 366, 380, 383, 397, 417, 461, 470, 473, 481, 482, 486, 491, 497, 501, 514, 514, 527, 625, 633, 660, 661, 668, 679, 690, 716, 753, 758, 769, 776, 777, 790, 797, 801, 1020, 1020, 1051, 1052, 3372, 3373, 3386, 3409], "ζ = 1/2": [59, 59, 64, 64, 86, 86, 87, 87, 99, 99, 117, 117, 117, 117, 125, 125, 141, 141, 157, 157, 171, 171, 173, 173, 232, 232, 233, 233, 239, 239, 248, 248, 251, 251, 261, 261, 301, 301, 334, 334, 343, 343, 357, 357, 382, 382, 414, 414, 466, 466, 480, 480, 488, 488, 498, 498, 511, 511, 514, 514, 643, 643, 651, 651, 676, 676, 689, 689, 752, 752, 768, 768, 784, 784, 797, 797, 1017, 1017, 1056, 1056, 3373, 3373, 3396, 3396]}}, "density_of_states": {"bin_width_cm-1": 200, "percent_of_modes": [28, 26, 17, 19, 0, 5, 0, 0, 0, 0, 0, 0, 0, 0, 0, 0, 5, 0]}, "mean_frequency_cm-1": 537, "mean_frequency_by_element_cm-1": {"Cu": 202, "H": 1642, "I": 195, "O": 430}, "debye_temperature_of_the_mean_frequency_K": 1030, "widest_gap_cm-1": 2314, "branch_groups": [{"branches": 36, "range_cm-1": [0, 289], "kinetic_energy_percent": {"O": 45, "I": 28, "Cu": 27}}, {"branches": 12, "range_cm-1": [297, 419], "kinetic_energy_percent": {"O": 84}}, {"branches": 12, "range_cm-1": [458, 537], "kinetic_energy_percent": {"O": 84, "Cu": 12}}, {"branches": 8, "range_cm-1": [617, 731], "kinetic_energy_percent": {"O": 87}}, {"branches": 8, "range_cm-1": [751, 821], "kinetic_energy_percent": {"O": 53, "H": 40}}, {"branches": 4, "range_cm-1": [1017, 1056], "kinetic_energy_percent": {"H": 93}}, {"branches": 4, "range_cm-1": [3370, 3419], "kinetic_energy_percent": {"H": 94}}], "zero_point_energy_meV_per_atom": 99.9, "vibrational_free_energy_meV_per_atom": {"50 K": 100, "100 K": 98, "200 K": 88, "298 K": 71, "600 K": -12, "1000 K": -174}, "vibrational_entropy_J_per_K_mol_atoms": {"50 K": 1.9, "100 K": 5.6, "200 K": 13.0, "298 K": 19.2, "600 K": 33.0, "1000 K": 44.4}, "isochoric_heat_capacity_J_per_K_mol_atoms": {"50 K": 3.4, "100 K": 7.8, "200 K": 13.7, "298 K": 17.3, "600 K": 21.5, "1000 K": 23.1}, "isochoric_specific_heat_at_298_K_J_per_g_K": 0.473, "mean_on_site_force_constant_N_per_m": {"Cu": 226, "H": 244, "I": 558, "O": 256}, "rms_displacement_along_one_axis_at_298_K_Å": null, "rms_displacement_along_one_axis_at_0_K_Å": null, "rms_displacement_by_axis_at_298_K_Å": null}, "ground_state": {"method": "r²SCAN+rVV10", "program": "dft", "energy_above_hull_meV_per_atom": 0, "magnetic_order": "antiferromagnetic"}, "notes_on_the_results": {"notes": ["No mode is imaginary at the wavevectors that were calculated. Between them the interpolation dips to 18i cm⁻¹ in a few modes, which is probably its own error.", "The zone's boundary is listed only where a wave doubles the cell. The softest mode there has 51% of its kinetic energy on I, 27% on O and 21% on Cu, and moves the atoms mostly along c.", "The displacements are unsettled and may be far off, and the sums at 50 to 200 K are less sure than the rest, since they rest on the longest waves, which the interpolation makes too soft.", "The forces are those of its calculated antiferromagnetic order at 0 K.", "The remaining notes are on the crystal's structure and ground state.", "Its cell's c ends 6% shorter than in the measured structure from which it began. The calculation leaves out thermal and zero-point expansion."]}, "run_times": {"this_property": ["r²SCAN+rVV10 single point, 115 runs (spin-polarised): from 30 s (28 atoms, 96 k-points) to 2.0 min (56 atoms, 48 k-points) on 16 vCPUs (AMD EPYC), summing to 2.7 h.", "PBEsol+U single point, 2 runs (28 atoms, 36 k-points, spin-polarised): 23 to 24 s each on 4 vCPUs (AMD EPYC).", "PBEsol+U search for the lowest filling of the orbitals (28 atoms, 8 k-points, spin-polarised, light settings): 24 s on 4 vCPUs (AMD EPYC).", "PBEsol+U relaxation, 2 runs (28 atoms, spin-polarised): 21 s (120 k-points, 2 steps) and 31 s (36 k-points, 11 steps) on 16 vCPUs (AMD EPYC).", "PBEsol+U single point with band energies, 3 runs (28 atoms, 120 k-points, spin-polarised): from 26 s (bands at 35 k-points) to 41 s (bands at 90 k-points) on 16 vCPUs (AMD EPYC), summing to 98 s.", "PBEsol+U DFPT permittivity and Born charges with their ground state (28 atoms, 48 k-points, further k-points of its own for the field's response, spin-polarised): 77 s on 16 vCPUs (AMD EPYC).", "phonopy, phonon spectrum and thermal properties from given force constants (28 atoms): 9 s on 4 vCPUs (Intel Xeon).", "phonopy, phonon density of states from given force constants (28 atoms): 3 s on 4 vCPUs (Intel Xeon).", "phonopy, phonon dispersion from given force constants (28 atoms): 2 s on 4 vCPUs (Intel Xeon).", "Together these used 44 vCPU-hours."]}}